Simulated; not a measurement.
{"formula": "SrMnO3", "space_group": "Pm-3m", "property": "Bader charges", "method": {"name": "r²SCAN+U (U = 1.7 eV on Mn), with Bader's analysis of the density", "program": "our DFT code", "known_error": "In our tests on over 100 crystals, our DFT code's and VASP's mean charges of an element differed by 0.01 e in the median, and by about 0.3 e at most, in perchlorates, where our DFT code's match a calculation with all the electrons."}, "notes": ["A Bader charge is not an oxidation state: in a salt it's usually smaller, and in an alloy it also counts how the atoms share the space.", "Our own script averages the atoms' charges, and gives any maximum of the density on a bond between two like atoms of a non-metal or metalloid to those atoms.", "The remaining notes are on the crystal's structure and ground state.", "In our tests on oxides, the gap in r²SCAN with a U missed measured ones by 0.5 eV on average, and was about as often too wide as too narrow.", "r²SCAN+U can choose the wrong magnetic order, or give one to a crystal that really has none."], "structure": {"cell": {"a": 3.798}, "sites": [["Sr", "1a", 0, 0, 0], ["Mn", "1b", 0.5, 0.5, 0.5], ["O", "3c", 0, 0.5, 0.5]], "relaxed_in": "r²SCAN+U (U = 1.7 eV on Mn)", "starting_structure": "a calculated one from the Materials Project"}, "values": {"mean_charges_e": {"Sr": 1.62, "Mn": 2.03, "O": -1.22}, "mean_basin_volumes_Å3": {"Sr": 14.5, "Mn": 6.5, "O": 11.2}}, "ground_state": {"method": "r²SCAN+U", "program": "our DFT code", "energy_above_hull_meV_per_atom": 40, "magnetic_order": "antiferromagnetic"}, "notes_on_the_results": {"notes": ["The remaining notes are on the crystal's structure and ground state.", "The crystal lies 40 meV per atom above another structure of this formula, one from the Materials Project in space group C222_1."]}, "run_times": {"this_property": ["Our DFT code, r²SCAN+U single point with Bader charges (10 atoms, 7×7×7 k-mesh, spin-polarised): 14 s on 4 vCPUs (AMD EPYC)."]}}